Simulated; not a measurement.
{"formula": "AgHg2InBr4", "space_group": "P1", "property": "spin–orbit splittings at the band edges", "method": {"name": "r²SCAN with spin–orbit coupling", "program": "dft", "known_error": "In our tests on 11 semiconductors with no atom heavier than tellurium, r²SCAN's split-off energies were typically 5% under the measured ones (in Carrier and Wei, arXiv:cond-mat/0403409), while its gaps are usually too narrow, and its spin splittings have had only one test against measurement (Sakano et al., arXiv:1205.3005)."}, "notes": ["The bands, and so the gap, were made self-consistent with spin–orbit coupling, with no atom moved.", "Coordinates of k are in the reciprocal axes of the conventional cell.", "The remaining notes are on the crystal's structure and ground state.", "r²SCAN+rVV10 puts Cu's and Ag's filled d levels too high, so such a compound's gap is typically 1 to 2 eV too narrow, and can close."], "caution": "The crystal's structure or ground state is in some doubt; see the notes after the results.", "structure": {"cell": {"a": 6.316, "b": 7.045, "c": 7.138, "alpha": 94.42, "beta": 116.46, "gamma": 112.22}, "sites": [["Ag", "1a", 0, 0, 0], ["Hg", "1a", 0.5011, 0.1594, 0.3756], ["Hg", "1a", 0.9115, 0.2591, 0.2334], ["In", "1a", 0.3511, 0.5715, -0.0848], ["Br", "1a", 0.2178, 0.1818, 0.7582], ["Br", "1a", 0.4517, 0.7853, 0.6691], ["Br", "1a", 0.7315, 0.7034, 0.299], ["Br", "1a", 0.9386, 0.5823, 0.8796]], "relaxed_in": "r²SCAN+rVV10", "starting_structure": "a calculated one from the Alexandria database"}, "values": {"r²SCAN_gap_without_the_coupling_eV": 1.26, "r²SCAN_gap_with_the_coupling_eV": 1.18, "valence_top_at": "near k = (0, 0.06, 0.44)", "conduction_bottom_at": "near k = (0.09, −0.03, 0.43)", "valence_spin_splitting_meV": 12, "valence_spin_splitting_coefficient_α_eV_Å": 0.1, "conduction_spin_splitting_meV": 60}, "ground_state": {"method": "r²SCAN+rVV10", "program": "dft", "energy_above_hull_meV_per_atom": 97, "magnetic_order": "none"}, "notes_on_the_results": {"notes": ["Without the coupling, neither edge is a threefold level that lies clear of the other bands, so no split-off energy is given.", "Spins at the valence edge: the band's two branches lie 12 meV apart. The edge lies 0.076 Å⁻¹ from the zone-boundary point k = (0, 0, 0.5), where time reversal makes them meet, and under 1 meV higher than the band there. Near that point they part by 2αk, with a linear coefficient α of 0.10 eV Å roughly along [3 −1 1], 0.08 roughly along [2 3 −2], and next to nothing at right angles to both. The spins mix Rashba's pattern with Dresselhaus's. Their component along any one axis makes up at most 61% of their squared length, with each direction of k weighted by its splitting squared. Rashba's pattern makes up 69% of the spins' squared length, with the same weights.", "Spins at the conduction edge: the band's two branches lie 60 meV apart. The edge lies 0.097 Å⁻¹ from the zone-boundary point k = (0, 0, 0.5), where time reversal makes them meet, and 42 meV lower than the band there. The mean of the two branches is lower at the edge too, and without the coupling the edge already lies 0.07 Å⁻¹ from that point. So it has been moved by something besides the splitting, and no linear coefficient describes it. Close to that point the band's branches part by 2αk, with α of 0.41 eV Å roughly along [1 0 0], 0.09 along [0 3 −2], and next to nothing at right angles to both, which doesn't count as the edge's.", "The remaining notes are on the crystal's structure and ground state.", "The crystal's relaxation moved far from the starting structure."]}, "run_times": {"this_property": ["r²SCAN single point (8 atoms, 48 k-points): 19 s on 4 vCPUs (Intel Xeon).", "r²SCAN single point (8 atoms, 180 k-points): 17 s on 16 vCPUs (Intel Xeon).", "r²SCAN single point with band energies (8 atoms, 48 k-points, bands at 154 k-points): 15 s on 16 vCPUs (Intel Xeon).", "r²SCAN single point with band energies, 2 runs (8 atoms, 48 k-points): 23 s (bands at 52 k-points) and 29 s (bands at 15 k-points) on 4 vCPUs (Intel Xeon).", "r²SCAN+SOC single point with band energies (8 atoms, 48 k-points, with a search for the band edges over many further k-points): 24 s on 16 vCPUs (AMD EPYC).", "Together these used 20 vCPU-minutes."]}}